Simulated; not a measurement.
{"material": "amorphous Zr₄₁La₃₀Hf₂₁Sr₈ oxide", "family": "amorphous high-κ oxides", "design": {"base": "Zr", "second": "Hf", "second_percent": 21, "third": "Sr", "third_percent": 8, "fourth": "La", "fourth_percent": 30, "nitrogen": 0}, "nominal_atomic_percent": {"Hf": 7.58, "La": 10.83, "O": 63.9, "Sr": 2.89, "Zr": 14.8}, "method": "The learned potential PET-MAD-S 1.6 cooled 6 melts of about 101 atoms (starting temperature 4200 to 4500 K) at 93 to 290 K/ps, with its pressure corrected to DFT's, to 45% of their starting temperature, and then to 300 K in a few ps. r²SCAN+rVV10 then relaxed each glass's atoms and volume at 0 K. Springs kept the hot anions from pairing. So fast a quench leaves more disorder than a real glass has, and the composition may really crystallise or unmix. VASP then calculated the cells in r²SCAN+rVV10 at one k-point, without spin. A cell counts as relaxed if no force is over 0.15 eV/Å. A learned potential proposes how the ions follow a strain or a field, and directions in which it slides are pinned. That can leave one cell's modulus a fifth too high. The moduli are Voigt's averages, an upper bound. Neighbours are counted within 1.32 times the cation's usual distance to its three nearest anions, and their means are over the cations. The mean bond length averages each kind of bond's median. The formation energy is from the elements' crystals and molecules, whose runs had their own cutoff and k-meshes, with no correction. The electrons' responses are plain r²SCAN's. The spectrum is of independent electrons on a finer mesh, with the empty bands raised by HSE06's shift. Tauc's line is fitted where α is 30,000 to 200,000 per cm, and no gap is given where it ends well below the cells' lowest transitions. The index is at 633 nm, from ε∞ in a finite field, with that spectrum's dispersion.", "check_against_measurements": {"summary": "Against measurements on dense films and bulk glasses of oxides and oxynitrides, this method's mean error, and its root-mean-square error in a change, were: density 1% low and 5% (45 cases); Young's modulus 18% low and 21% (29 cases); index 1% high and 3% (34 cases); dielectric constant κ 3% low and 37% (76 cases); Tauc gap 13% low and 23% (31 cases, and 1 with no value). Over amorphous materials of all sorts, they were 1% high and 2% for 50 bond lengths, and 1% high and 13% for 53 coordination numbers. No formation energy or thermal conductivity was compared.", "properties": {"density": {"bar": "met", "least_change_taken_as_resolved": "12%"}, "Young's modulus": {"bar": "missed, with an error in a change of 21% (23% among films), against a bar of 11% and 64% for predicting no change", "least_change_taken_as_resolved": "26%"}, "refractive index": {"bar": "missed, with an error in a change of 4.1% among films, against a bar of 3.5% and 19% for predicting no change", "least_change_taken_as_resolved": "7%"}, "dielectric constant κ": {"bar": "missed, with an error in a change of 37% (45% among films), against a bar of 15% and 90% for predicting no change", "least_change_taken_as_resolved": "57%"}, "Tauc gap": {"bar": "missed, with an error in a change of 23%, against a bar of 9% and 39% for predicting no change", "least_change_taken_as_resolved": "26%"}, "mean bond length": {"bar": "missed, with an error in a change of 2.7% among films, against a bar of 2% and 22% for predicting no change", "least_change_taken_as_resolved": "4%"}, "mean coordination number": {"bar": "missed, with an error in a change of 13% (15% among films), against a bar of 10% and 69% for predicting no change", "least_change_taken_as_resolved": "17%"}}}, "known_limit": "In the comparison with measurements, five of nine films with much La or Zr had a calculated κ of 1.6 to 1.8 times the measured one, though two of LaLuO₃ had a third too little. So a rise in κ that comes from adding either may not be real.", "density_g_per_cm3": {"mean": 6.465, "standard_error": 0.077, "cells": 6}, "youngs_modulus_gpa": {"mean": 111.195, "standard_error": 3.726, "cells": 6}, "refractive_index": {"mean": 2.086, "standard_error": 0.014, "cells": 4}, "static_dielectric_constant": {"mean": 21.444, "standard_error": 0.902, "cells": 4}, "tauc_gap_ev": {"mean": 5.208, "standard_error": 0.059, "cells": 4}, "mean_coordination": {"mean": 6.546, "standard_error": 0.088, "cells": 6}, "mean_bond_length_angstrom": {"mean": 2.284, "standard_error": 0.009, "cells": 6}, "formation_energy_ev_per_atom": {"mean": -3.696, "standard_error": 0.006, "cells": 6}, "reuss_lower_bound_on_youngs_modulus_gpa": 100.178, "neighbours": {"Hf": {"O": {"number": 5.913, "median_distance_angstrom": 2.085}}, "La": {"O": {"number": 7.364, "median_distance_angstrom": 2.504}}, "O": {"Hf": {"number": 0.705, "median_distance_angstrom": 2.085}, "La": {"number": 1.259, "median_distance_angstrom": 2.504}, "Sr": {"number": 0.306, "median_distance_angstrom": 2.571}, "Zr": {"number": 1.427, "median_distance_angstrom": 2.127}}, "Sr": {"O": {"number": 6.941, "median_distance_angstrom": 2.571}}, "Zr": {"O": {"number": 6.191, "median_distance_angstrom": 2.127}}}, "spectrum": {"note": "Near and below the gap it includes the defect states that so fast a quench leaves.", "photon_energy_ev": [4.2, 4.7, 5.2, 5.7, 6.2, 6.7, 7.2, 7.7, 8.2], "epsilon_2": [0.0, 0.0, 0.033, 0.412, 1.511, 3.187, 4.638, 5.138, 5.114]}, "notes_on_the_results": {"remarks": ["2 of the 6 melts showed Bragg peaks at first, and ended amorphous only when cooled again, faster.", "HSE06's highest filled and lowest empty levels at Γ, which may be a defect's, lie 5.32, 5.11, 4.95, 4.82 eV apart in the cells. It puts the six levels on each side of the gap 1.12 eV further apart, on average, than r²SCAN does.", "Tauc's line is fitted to the cells' mean r²SCAN spectrum of independent electrons, raised by that much, where α is 30,000 to 200,000 cm⁻¹. α first reaches 10,000 cm⁻¹ at 5.40 eV and 100,000 cm⁻¹ at 6.00 eV.", "The cells' own indices are 2.045, 2.101, 2.109, 2.090, and those cells' mean density is 6.394 g/cm³."]}, "run_times": ["melt and quench on the learned potential PET-MAD-S 1.6 (with VASP's single points, to correct its pressure), 6 runs (97 to 103 atoms): 5,021 to 14,292 s each on 4 vCPUs (AMD EPYC).", "r²SCAN+rVV10 relaxation in VASP, 6 runs (97 to 103 atoms): 516 to 1,241 s each on 16 vCPUs (AMD EPYC, Intel Xeon).", "r²SCAN response to a field in VASP, 4 runs (100 to 102 atoms): 1,589 to 3,477 s each on 16 vCPUs (AMD EPYC, Intel Xeon).", "r²SCAN+rVV10 force constants in VASP, 4 runs (100 to 102 atoms): 981 to 1,672 s each on 16 vCPUs (AMD EPYC, Intel Xeon).", "r²SCAN+rVV10 elastic constants in VASP, 6 runs (97 to 103 atoms): 1,091 to 3,600 s each on 16 vCPUs (AMD EPYC, Intel Xeon).", "HSE06 levels in VASP, 4 runs (100 to 102 atoms): 513 to 661 s each on 16 vCPUs (AMD EPYC, Intel Xeon).", "r²SCAN optical spectrum in VASP, 4 runs (100 to 102 atoms): 1,213 to 1,770 s each on 16 vCPUs (AMD EPYC, Intel Xeon)."]}